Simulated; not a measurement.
{"formula": "BaGe(BO3)2", "space_group": "R-3", "property": "effective masses", "method": {"name": "r²SCAN without spin–orbit coupling or phonons, as the bare bands' conductivity masses, averaged over each edge's carriers at 300 K", "program": "The DFT code and BoltzTraP2 26.3.1", "known_error": "We have no test on bands as narrow as its holes', whose masses depend strongly on the functional, and whose real carriers often hop as small polarons, while in our tests the electrons' masses of 12 semiconductors were 8% off HSE06's."}, "notes": ["A carrier's mass is the harmonic mean over directions.", "The distance to the next band is the least at one k-point, among the states within 0.1 eV of the edge.", "Coordinates of k are in the reciprocal axes of the conventional cell.", "The remaining notes are on the crystal's structure and ground state.", "The gap in r²SCAN is typically 20 to 30% too narrow, by our tests."], "values": {"electron_mass_mₑ": 1.2, "electron_masses_by_direction_mₑ": {"in the ab plane": 0.87, "along c": 6.5}, "electron_density_of_states_mass_mₑ": 1.6, "effective_density_of_conduction_states_at_300_K_per_cm3": 5.1e+19, "conduction_bottom_at": "zone-boundary point k = (0, 0, 1.5)", "distance_to_the_next_conduction_band_eV": 1.19, "hole_mass_mₑ": 3.7, "hole_masses_by_direction_mₑ": {"in the ab plane": 3.2, "along c": 5.6}, "hole_density_of_states_mass_mₑ": 12, "effective_density_of_valence_states_at_300_K_per_cm3": 1.1e+21, "valence_top_at": "near k = (0, 0.3, 0.6)", "distance_to_the_next_valence_band_eV": 0.08}, "structure": {"cell": {"a": 4.852, "c": 17.273}, "sites": [["Ba", "3a", 0, 0, 0], ["Ge", "3b", 0, 0, 0.5], ["B", "6c", 0, 0, 0.2253], ["O", "18f", 0.0193, 0.4318, 0.8974]], "relaxed_in": "r²SCAN", "starting_structure": "a calculated one from the Open Quantum Materials Database"}, "ground_state": {"method": "r²SCAN", "program": "dft", "energy_above_hull_meV_per_atom": 30, "magnetic_order": "none"}, "run_times": {"this_property": ["r²SCAN single point with band energies, 2 runs (10 atoms, 81 k-points): 6 s (bands at 1 k-point) and 11 s (bands at 86 k-points) on 4 vCPUs (AMD EPYC).", "r²SCAN single point with band energies, 4 runs (10 atoms, 81 k-points): from 12 s (bands at 320 k-points) to 23 s (bands at 188 k-points) on 16 vCPUs (AMD EPYC), summing to 60 s.", "BoltzTraP2, band interpolation and Boltzmann transport (10 atoms, 4 bands, 541 irreducible k-points): 10 s on 4 vCPUs (Intel Xeon).", "Together these used 18 vCPU-minutes."]}}